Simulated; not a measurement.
{"formula": "LaMg2InGe", "space_group": "I4mm", "property": "magnetic moments under pressure", "method": {"name": "r²SCAN, from cells of slightly less and more volume with the shape and atoms relaxed, at 0 K", "program": "dft", "known_error": "In our tests of r²SCAN on three strongly magnetic metals, the net moment's fall with pressure was within 12% of the measured one in two of them, but three times too small in YFe₂, and in 29 crystals whose d ln m/d ln V was 1 or more, another meta-GGA found no magnetic order in half, and typically differed by a factor of two in the rest."}, "caution": "The crystal's structure or ground state is in some doubt; see the notes after the results.", "structure": {"cell": {"a": 4.48, "c": 12.177}, "sites": [["La", "2a", 0, 0, 0], ["Mg", "4b", 0, 0.5, 0.2355], ["In", "2a", 0, 0, 0.3821], ["Ge", "2a", 0, 0, 0.6012]], "relaxed_in": "r²SCAN", "starting_structure": "a calculated one from the Open Quantum Materials Database"}, "values": {"log_moment_slope_with_log_volume": 2.48, "hydrostatic_bulk_modulus_GPa": 56.7}, "ground_state": {"method": "r²SCAN", "program": "dft", "energy_above_hull_meV_per_atom": 39, "magnetic_order": "ferromagnetic"}, "notes_on_the_results": {"notes": ["With 2% less and more volume (steps of 0.02 in ln V), and the shape and atoms relaxed, in the same magnetic order, the pressure changes by +1.18 and −1.09 GPa, which is a bulk modulus of 56.7 GPa. Each 1% of volume changes a by 0.34% and c by 0.33%.", "The integral of the spin density's size, which is 0.10 μB per atom, changes by −5.53% when squeezed and by +4.37% when stretched, so d ln m/d ln V is 2.48. The net moment changes by −0.022 and +0.017 μB per formula unit.", "The remaining notes are on the crystal's structure and ground state.", "DFT often gives a metal weak moments that the real one lacks, so this one's may not be real."]}, "run_times": {"this_property": ["r²SCAN relaxation in a fixed cell, 5 runs (5 atoms, 800 k-points, spin-polarised): from 18 s (2 steps) to 26 s (3 steps) on 16 vCPUs (AMD EPYC), summing to 1.9 min."]}}